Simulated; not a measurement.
{"formula": "TiW7", "space_group": "P4/mmm", "property": "phonon-limited electrical resistivity", "method": {"name": "Harmonic phonons and their coupling to the electrons by linear response in PBEsol, with spin–orbit coupling, and then the Boltzmann equation, whose result our own script scales to the converged plasma energy", "program": "dft", "known_error": "In our tests on 16 heavy metals it gave 0.6 to 1.3 times the measured resistivities, and typically 0.85 times."}, "notes": ["Its metals are perfectly ordered here, and a real alloy of them may not be. The resistivity is the ordered model's. Scattering by disorder is left out, and can far outweigh the phonons', so the disordered alloy's may be many times higher.", "The mesh of phonons stands for a supercell 13 Å wide. The electrons' smearing of 0.4 eV, with which the phonons were calculated, can hide a weak charge-density wave. For the sums over the Fermi surface, the phonons and their coupling were interpolated onto a much denser mesh.", "The resistivity that is given without an axis is the inverse of the conductivity's mean over directions, the mean free path is a mean too, and the plasma energy a root mean square.", "In our tests on 19 superconductors, which were without spin–orbit coupling, λ in PBEsol missed the value inferred from experiment by a factor of 1.4 on average.", "It's in PBEsol since the DFT code's linear response in r²SCAN doesn't take spin–orbit coupling."], "caution": "Some of these results are doubtful; see the notes after them.", "structure": {"cell": {"a": 4.474, "c": 6.326}, "sites": [["Ti", "1a", 0, 0, 0], ["W", "1b", 0, 0, 0.5], ["W", "1c", 0.5, 0.5, 0], ["W", "1d", 0.5, 0.5, 0.5], ["W", "4i", 0, 0.5, 0.2507]], "relaxed_in": "r²SCAN", "starting_structure": "a calculated one from the Open Quantum Materials Database"}, "values": {"resistivity_300K_microohm_cm": 5.7, "resistivity_by_axis_300K_microohm_cm": {"a": 5.8, "c": 5.5}, "resistivity_rise_300K_percent_per_K": 0.38, "resistivity_77K_microohm_cm": 0.7, "resistivity_of_8nm_wire_along_best_of_three_axes_300K_microohm_cm": 20, "current_weighted_mean_free_path_300K_nm": 23, "drude_lifetime_300K_fs": 24, "electronic_thermal_conductivity_by_wiedemann_franz_300K_W_per_m_K": 130, "plasma_energy_eV": 5.9, "plasma_energy_by_axis_eV": {"a": 5.8, "c": 6.1}, "root_mean_square_fermi_speed_1e6_m_per_s": 0.72, "states_of_both_spins_at_fermi_level_per_eV_per_atom": 0.4, "electron_phonon_coupling_lambda": 0.18, "transport_electron_phonon_coupling": 0.19, "phonon_energy_below_which_half_of_the_transport_coupling_lies_meV": 21, "phonon_energy_below_which_half_of_the_resistivity_at_77K_lies_meV": 20}, "ground_state": {"method": "r²SCAN", "program": "dft", "energy_above_hull_meV_per_atom": 0, "magnetic_order": "none"}, "notes_on_the_results": {"notes": ["The values aren't for the structure given, but for the one to which it relaxes again in PBEsol without spin–orbit coupling, where its volume is 1.5% smaller.", "In μΩ cm, the resistivity is 1207 times the transport coupling, λ_tr, over the square of the plasma energy in eV, times 0.94 for how fully 300 K excites the phonons, and times 0.94 for the rest: the current favours the states that scatter least, and the bands change within kT of the Fermi level. The rise with temperature and the value at 77 K are by Ziman's formula, which at 77 K lay 10 to 80% above the full Boltzmann equation in our tests.", "The wire is a square one along a, the best of three directions at right angles, whose walls scatter every electron diffusely. Wires in other directions may differ: in our two tests on cubic metals, they gave up to 7% more in NiAl, and about twice as much in ReO₃.", "The mean free path isn't scaled to the converged plasma energy, and its convergence with the mesh for the Fermi surface wasn't checked. With an eighth of the points on the mesh for the Fermi surface, the resistivity comes out 4% lower, and changes by up to 4% along single directions, and the wire's differs by 2%. The full mesh's density of states is within 3% of the converged one. The phonons' own mesh wasn't refined. At q = (0.5, 0, 0), q = (0.5, 0, 0.5), q = (0.5, 0.5, 0) and q = (0.5, 0.5, 0.5) in the reciprocal axes of the cell that is given, where a distortion would double the primitive cell, the phonons are merely interpolated, so an instability there could be missed."]}, "run_times": {"this_property": ["PBEsol single point, 2 runs (8 atoms): 5 s (72 k-points) and 10 s (720 k-points) on 4 vCPUs (AMD EPYC).", "PBEsol relaxation (8 atoms, 294 k-points, 5 steps): 13 s on 4 vCPUs (AMD EPYC).", "PBEsol+SOC DFPT electron–phonon coupling with its ground state, Boltzmann resistivity and Eliashberg equations (8 atoms, 486 k-points, 18-point q-mesh, 9,216-point fine k- and q-mesh): 4.5 h on 60 vCPUs (AMD EPYC).", "Together these used 269 vCPU-hours."]}}